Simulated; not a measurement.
{"formula": "C8H9F8N4NiP", "space_group": "C2/c", "property": "magnetic ground state among collinear orders", "method": {"name": "r²SCAN+rVV10", "program": "dft", "known_error": "On insulators without a U in our tests, it told rightly whether a magnet has a net moment or is an antiferromagnet in 124 of 135, missed measured ordered moments by 0.4 μB on average, and gave an order to 9 of 22 that really have none. Its competing phases and elements may have used any of our builds. Put on one zero, their energies agreed within 0.13 meV per atom in nine of ten, but about one magnetic run in fifty ended in another state."}, "notes": ["The moments are spins alone, and a site's is that within a sphere whose radius is about 0.4 of its atom's shortest bond.", "A label such as N1 counts that element's sites, in the structure's order.", "Without a U, the gap in r²SCAN+rVV10 of a compound with moments on an open d shell can be several times too narrow."], "caution": "Some of these results are doubtful; see the notes after them.", "values": {"magnetic_order": "antiferromagnetic", "kind_of_order_is_decided_in_this_method": true, "net_moment_μB_per_formula_unit": 0.0, "site_moments_μB": {"Ni": [1.66, -1.66], "N1": [0.05, -0.05], "N2": [0.05, -0.05]}, "list_of_orders": [{"order": "the ground state's order (spins opposed in all of the Ni–Ni pairs at 6.05 Å and all at 6.93 Å)", "energy_meV_per_magnetic_atom": -3.7}, {"order": "spins opposed in half of the Ni–Ni pairs at 6.05 Å and all at 6.93 Å", "energy_meV_per_magnetic_atom": -3.4}, {"order": "spins opposed in none of the Ni–Ni pairs at 6.05 Å and all at 6.93 Å", "energy_meV_per_magnetic_atom": -3.1}, {"order": "spins opposed in all of the Ni–Ni pairs at 6.05 Å and none at 6.93 Å", "energy_meV_per_magnetic_atom": -0.7}, {"order": "parallel spins", "energy_meV_per_magnetic_atom": 0}]}, "structure": {"cell": {"a": 9.93, "b": 9.668, "c": 12.109, "beta": 100.53}, "sites": [["Ni", "4a", 0, 0, 0], ["C", "8f", 0.1638, 0.2528, 0.0723], ["C", "8f", 0.1869, 0.1947, 0.4039], ["C", "8f", 0.2108, 0.2079, 0.5944], ["C", "8f", 0.2349, 0.1481, 0.9247], ["P", "4e", 0, 0.5523, 0.25], ["N", "8f", 0.1474, 0.1519, 0.498], ["N", "8f", 0.1485, 0.1505, 0.9971], ["H", "4e", 0, -0.0026, 0.25], ["H", "8f", 0.0941, 0.2571, 0.1311], ["H", "8f", 0.1367, 0.1508, 0.3251], ["H", "8f", 0.1788, 0.1744, 0.6705], ["H", "8f", 0.225, 0.0661, 0.8629], ["F", "4e", 0, 0.3834, 0.25], ["F", "4e", 0, 0.7197, 0.25], ["F", "8f", 0.0085, 0.4489, 0.8842], ["F", "8f", 0.0465, 0.0052, 0.1716], ["F", "8f", 0.1656, 0.4486, 0.7679]], "relaxed_in": "r²SCAN+rVV10", "starting_structure": "a measured one from the Crystallography Open Database"}, "ground_state": {"method": "r²SCAN+rVV10", "program": "dft", "energy_above_hull_meV_per_atom": 179}, "notes_on_the_results": {"notes": ["By their coarse meshes of k-points, the list's energies can be several meV off.", "Its volume ends 7% smaller than in the measured structure from which it began.", "Spins are opposed in all of the Ni–Ni pairs at 6.05 Å and in all at 6.93 Å. The spins form alternating (1 0 −1) layers, 4.2 Å apart. With its spins parallel, the net moment is 2.00 μB per formula unit, which counts the spin outside the spheres too.", "This is the lowest state found from seven collinear starts. The list's distances and energies, per Ni, are from rougher runs with fewer k-points, on the structure relaxed from parallel spins. With the full k-points, and relaxed only where that promised a gain, this state lies 3.7 meV per Ni below parallel spins. Relaxing this order promised next to no gain, so its structure is the one to which the parallel start relaxed. The list leaves out further states, from −0.4 up."]}}